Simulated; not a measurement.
{"formula": "Y4Zr3O12", "space_group": "P-1", "property": "point defect", "of": {"defect": "Tm on Y's site", "site": ["Y", "2i", 0.3027, 0.1345, 0.6097]}, "method": {"name": "r²SCAN supercell at one k-point, searched from several starting structures in PBEsol, corrected for its size, and set against HSE06's band edges, with the 4f electrons of Tm held in the core, as many as Tm³⁺ has", "program": "VASP 6.6.1, with our DFT code for the band edges and the permittivity, and pydefect 0.10.1 for the correction", "known_error": "This sort of defect wasn't checked systematically, but donors' levels deeper than 0.1 eV were 0.4 eV from measured ones on average, and anion vacancies' 0.6 eV; any level at which the 4f shell of Tm gains or loses an electron is missing, and so is any charge that needs one; formation energies were 0.5 eV off for Schottky and Frenkel pairs, nearly all in halides, and a like calculation of neutral oxygen vacancies was 0.8 eV off."}, "notes": ["The 4f electrons of Tm are held in the core, so any band edge, level or trapping that they would bring is left out.", "O₂ is taken as no richer than at 1000 K and 1 bar, and all else is at 0 K.", "An electron that might trap itself beside it wasn't sought. Only the nearest neighbours are listed, so longer bonds may be left out. HSE06 often makes so wide a gap too narrow, by a few tenths of an eV or, in the widest, by over 2 eV, so levels may lie further from one edge or both than is given, and one just inside the true gap may be missed. The edges' error also passes into the formation energies of charged states, and of those with a shallow or localised carrier.", "The remaining notes are on the crystal's structure and ground state.", "The gap in r²SCAN is typically 20 to 30% too narrow, by our tests."], "caution": "Some of these results are doubtful; see the notes after them.", "structure": {"cell": {"a": 6.318, "b": 6.37, "c": 6.552, "alpha": 99.88, "beta": 98.48, "gamma": 99.61}, "sites": [["Y", "2i", 0.3027, 0.1345, 0.6097], ["Y", "2i", 0.3871, 0.6996, 0.8659], ["Zr", "1a", 0, 0, 0], ["Zr", "2i", 0.1518, 0.6025, 0.3301], ["O", "2i", 0.0224, 0.6788, 0.8823], ["O", "2i", 0.0787, 0.9126, 0.3046], ["O", "2i", 0.1716, 0.4303, 0.5746], ["O", "2i", 0.3138, 0.0662, 0.9406], ["O", "2i", 0.4114, 0.8115, 0.5657], ["O", "2i", 0.4137, 0.5837, 0.1795]], "relaxed_in": "r²SCAN", "starting_structure": "a calculated one from the Materials Project"}, "values": {"host_band_gap_eV": 5.83, "stable_charges": [0], "transition_levels": [], "formation_energy_with_fermi_level_at_valence_band_top_eV": {"0": 0.11}, "formation_energy_with_fermi_level_in_mid_gap_eV": 0.11, "growth_for_these_energies": {"favours_the_defect": "most", "chemical_potentials_from_elements_at_0_K_eV": {"Tm": -8.39, "Y": -8.05}, "in_equilibrium_with": ["solid Tm₄Zr₃O₁₂ from the Materials Project"]}}, "ground_state": {"method": "r²SCAN", "program": "our DFT code", "energy_above_hull_meV_per_atom": 0, "magnetic_order": "none"}, "notes_on_the_results": {"notes": ["Charges from +2 to −2 were calculated, in a supercell of 76 atoms whose images lie 9.7 Å apart. There, at one mean-value k-point, away from Γ, VASP relaxed 17 defect structures with PBEsol, and then, with r²SCAN, the best at each charge that the defect held. A relaxation stops, often at its first step in the second functional, once it is predicted to gain under 4 meV more in the first or 8 meV in the second, and that gain is counted. One that runs out of steps may have up to 50 meV left. The size correction (after Kumagai and Oba) uses a static permittivity of 17 to 22 by axis. Of two sites it is on the one that is lowest at a charge of 0, by 0.00 eV in PBEsol. Its other charges were started only there, and on another site its levels may differ.", "Aligned by the mean electrostatic potential, HSE06's valence-band top lies 0.75 eV below r²SCAN's, and its conduction-band bottom 0.37 eV above r²SCAN's, whose gap is 4.70 eV with the supercell's settings. Unless it is said below, a deep level stays put while those edges move, so its depth changes by that edge's shift.", "At a charge of 0, it has 7 O at 2.19 to 2.54 Å, where Y had 7 O at 2.21 to 2.54 Å. At a charge of +1 the defect has the localised hole. It is shared by two O, which close from 2.69 to 2.36 Å and hold 41% and 36% of its orbital.", "At a charge of +2 it or the atoms near it can rearrange, but the best such structure that was found misses being stable by 0.28 eV where it comes nearest: it has 7 O at 2.16 to 2.40 Å, where Y had 7 O at 2.21 to 2.54 Å, and 2 O atoms have moved 0.7 to 0.8 Å off their sites, and two O have formed a bond of 1.55 Å.", "The following capture's numbers are only for information, and aren't settled, since the energy of one of its two charges isn't. At a charge of +1 the defect can capture an electron from the conduction-band bottom, which frees 5.09 eV. The atoms then move, by 2.6 amu^½ Å in mass-weighted distance, and give 1.26 eV to phonons, so the emission peaks at 3.83 eV. Of that relaxation, 0.31 eV is the correction for the cell's size, mostly for the ions' polarisation beyond it. The motion and its forces are only those within the cell. By the forces that set off that motion, the phonons' mean energy is 60 meV, and so the Huang–Rhys factor is 21. That makes the band 0.64 eV wide at half its height in the cold, and 0.71 eV at 300 K. The two states' parabolas cross 2.9 eV up, which is the classical barrier to capture without light. Any error in HSE06's gap passes into these energies.", "A hole traps itself beside it by 0.74 eV, and in the perfect crystal by 0.74 eV, so the defect hardly binds it, and the energy and levels at a charge of +1 aren't counted.", "These numbers aren't settled, and are only for information. With the Fermi level at the valence-band top, the formation energy came out at −0.35 eV at a charge of +2 and −0.63 eV at +1. A localised carrier's energy is from an orbital of the distorted cell without it, and moves with its band edge from r²SCAN to HSE06. Counted from the valence-band top, the runs put the level (+1/0) at 0.74 eV."]}, "run_times": {"this_property": ["Our DFT code, r²SCAN single point (19 atoms, 48 k-points): 14 s on 4 vCPUs (Intel Xeon).", "Our DFT code, HSE06 single point with band energies (19 atoms, 3×3×3 k-mesh, bands at 8 k-points): 1.9 min on 16 vCPUs (Intel Xeon).", "Our DFT code, r²SCAN single point with band energies (19 atoms, 100 k-points, bands at 4 k-points): 33 s on 4 vCPUs (Intel Xeon Platinum 8488C).", "Our DFT code, r²SCAN DFPT Γ-point phonons, permittivity and Born charges with their ground state (19 atoms, 48 k-points, further k-points of its own for the field's response): 32 s on 16 vCPUs (AMD EPYC).", "pydefect, finite-size charge corrections, 21 runs: 2 to 4 s each on 4 vCPUs (AMD EPYC), summing to 55 s.", "Its runs, timed or not, include those on the perfect crystal, and any on an element, but not those behind its hull of competing phases."]}}